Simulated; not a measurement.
{"title": "On bare β-Ga₂O₃(010), B(CH₃)₃ converts the oxide: one Ga atom leaves with CH₃ ligands, and the rest of the reagent stays", "sort": "conversion", "process": "A model of a step in thermal atomic layer etching. Materials and reagents are varied systematically, so this pair needn't be a known or workable etch.", "surface": "bare β-Ga₂O₃(010). The reacting atom is one of the top Ga atoms, chosen for its low coordination. It starts with 3 O as neighbours.", "notation": "Each energy is that of its equation's right side less the left, so it's negative where energy is released. What isn't in square brackets is a gas.", "series": [{"series": "On oxides, B(CH₃)₃ converts the oxide: a metal atom leaves with CH₃ ligands, and the rest of the reagent stays", "what_changes": "the surface", "here": "bare β-Ga₂O₃(010)"}, {"series": "On bare β-Ga₂O₃(010), a reagent converts the oxide: one Ga atom leaves with CH₃ ligands, and the rest of the reagent stays", "what_changes": "the reagent", "here": "B(CH₃)₃"}, {"series": "On bare β-Ga₂O₃(010), M(CH₃)₃ converts the oxide: one Ga atom leaves with CH₃ ligands, and the rest of the reagent stays", "what_changes": "the central atom M", "here": "B"}], "method": {"slab": "The slab was cut from the bulk crystal, with 6 planes, of which the lowest 2 are held. Its back is bare and relaxed. For this record DFT relaxed all but the 40 held atoms of the slab's 120 (Ga₄₈O₇₂), in a periodic cell of 11.59 by 12.21 Å at 104° (1.37 nm²) that is 27.5 Å high.", "dft": "Plane-wave PAW DFT in our DFT code, with a cutoff of 570 eV (around which the plane waves fade out), the Γ point alone, Gaussian smearing of 0.02 eV and a dipole correction. Each gas is one molecule in a box, at the same cutoff. Structures were converged on r²SCAN+rVV10's own forces, to 0.03 eV/Å unless a doubt says otherwise, by our optimiser, in which a learned potential only chooses the next point. Each energy is then a single point with a search for lower electronic states, magnetic ones included. The values in HSE06-D3(BJ), rev-vdW-DF2, RPBE and ωB97M-V are such single points on r²SCAN+rVV10's structures, and not those methods' own minima or saddles. RPBE has no dispersion term, so can put a state that dispersion binds, as it does a large adsorbed molecule, far too high. The values on a finer k-mesh are single points on the same structures.", "search": "Each changed surface was searched with the potential PET-MAD-S 1.6, learned from r²SCAN without spin, with D3(BJ) added, in 432 relaxations from random starts, short hot dynamics, ligands placed anew and hops of anions. Only forms in which every ligand is whole and bonded to some metal atom or the new centre, and no other metal atom has moved by over 1.6 Å, were counted. Those counts include a deeper search, from new starts and with more moves of anions, for the surface with 1 B in place of its Ga atom. Molecules' shapes and spins were searched with the learned potential OrbMol-v2. DFT relaxed the lowest one or few of each, and its own lowest is given. A lower form may exist."}, "known_errors": ["This sort of step hasn't been checked against measurements on surfaces.", "A search with twice the effort and another seed led DFT to a form of one of the changed surfaces over 0.1 eV lower in 11 of 46 repeated cases (by up to 1.33 eV). Those repeats were made without any deeper search. On halides, slabs with 1.5 to 2.1 times the atoms changed 12 cases' energies by 0.076 eV on average (2.1% of their mean size), and by at most 0.22. VASP, on the same structures and where it found the same total moments, changed 26 cases' energies by 0.035 eV on average (1.3% of their mean size), and by at most 0.18. A finer k-mesh changed 24 cases' energies by 0.007 eV on average (0.2% of their mean size), and by at most 0.08.", "With two or more ligands on the atom, one search alone can miss a far lower form. ", "Molecules and crystals passed our check of the changes between like cases, against measured or tabulated enthalpies, which include the vibrations that these energies lack. r²SCAN+rVV10's mean errors, with their shares of the enthalpies' mean size, were 0.17 eV (5%) for 19 sublimations of halides, 0.10 eV (9%) for 13 gaseous dimers and adducts, 0.31 eV (33%) for 9 gas reactions that each exchange two to four F for Cl (half of it from InF₃ alone) and 0.33 eV (35%) for 4 reactions that form gaseous acetylacetonates. In the first two groups its values mostly lie above the enthalpies. On r²SCAN+rVV10's structures the four shares were 4, 8, 50 and 52% in HSE06-D3(BJ); 11, 10, 39 and 46% in rev-vdW-DF2; 43, 42, 41 and 53% in RPBE; 4, 5, 35 and 24% in ωB97M-V.", "Energies are electronic ones, extrapolated to no smearing, with no zero-point, thermal or entropy terms and no spin–orbit coupling. They hold for this slab and coverage, and the slab's size wasn't varied for this case.", "These are differences between minima. No barrier was calculated, nor any decomposition of the ligands, and each gas is the one written molecule, though some would condense or form larger ones.", "A conversion counts from the free reagent and the bare surface, so it includes the binding of all that stays. The merely adsorbed reagent may lie far lower, so a negative value doesn't show that the oxide is etched."], "values": [{"quantity": "energy of the conversion", "definition": "[the starting surface] + B(CH₃)₃ → [the surface with 1 B in place of its Ga atom] + Ga(CH₃)₃", "eV": {"r²SCAN+rVV10": -0.87, "HSE06-D3(BJ)": -0.91, "rev-vdW-DF2": -1.07, "RPBE": -1.33, "ωB97M-V": -1.07, "r²SCAN+rVV10 on a finer k-mesh": -0.85}, "agreement": "The 4 methods with dispersion agree on the sign, and span 0.20 eV, or 23% of r²SCAN+rVV10's value. RPBE, without dispersion, has the same sign as r²SCAN+rVV10."}], "states": {"about": "All of these are r²SCAN+rVV10's, unless a key names another method. An atom's number is its place in the cell, and a bonded neighbour is any atom within about 1.3 times the sum of the covalent radii. A slab's gap and edges are those of the whole thin slab at its k-points, surface states and underside included, so they aren't the material's own. Where a molecule has no bound empty level, its LUMO is a state of its box. The dipole is the whole cell's, and is positive where its positive end is on top. Numbers differ from state to state. Positions are those of the reacting atom, its ligands and their bonded neighbours, or of the atoms around a vacancy, with the vacuum along +z.", "each": [{"state": "the starting surface", "formula": "Ga₄₈O₇₂", "bonded_neighbours_Å": {"Ga104": "O111 1.73, O116 1.79, O98 1.83"}, "bonds_that_tie_it_to_the_surface_Å": {"Ga104": [1.73, 1.79, 1.83]}, "bader_charges_e": {"Ga104": 1.85}, "gap_eV": {"r²SCAN+rVV10": 1.92, "HSE06-D3(BJ)": 3.11}, "band_edges_from_the_vacuum_eV": {"r²SCAN+rVV10": {"highest_filled": -6.41, "lowest_empty": -4.48}, "HSE06-D3(BJ)": {"highest_filled": -7.19, "lowest_empty": -4.08}}, "dipole_e_Å": 0.0, "positions_Å": "O98 4.44 11.78 12.22; Ga104 4.29 10.41 13.43; O111 2.68 9.92 13.80; O116 5.84 9.57 13.76"}, {"state": "B(CH₃)₃", "formula": "BC₃H₉", "bonded_neighbours_Å": {"B1": "C10 1.57, C2 1.57, C6 1.57"}, "bader_charges_e": {"B1": 2.08, "C10": -0.67}}, {"state": "the surface with 1 B in place of its Ga atom", "formula": "Ga₄₇BO₇₂", "bonded_neighbours_Å": {"B120": "O110 1.34, O115 1.42, O98 1.44"}, "bonds_that_tie_it_to_the_surface_Å": {"B120": [1.34, 1.42, 1.44]}, "bader_charges_e": {"B120": 2.41}, "gap_eV": {"r²SCAN+rVV10": 1.94, "HSE06-D3(BJ)": 3.13}, "band_edges_from_the_vacuum_eV": {"r²SCAN+rVV10": {"highest_filled": -6.45, "lowest_empty": -4.5}, "HSE06-D3(BJ)": {"highest_filled": -7.23, "lowest_empty": -4.1}}, "dipole_e_Å": -0.03, "positions_Å": "O98 4.45 11.60 12.35; O110 3.17 9.97 13.58; O115 5.57 9.79 13.50; B120 4.36 10.46 13.21"}, {"state": "Ga(CH₃)₃", "formula": "GaC₃H₉", "bonded_neighbours_Å": {"Ga1": "C2 1.96, C10 1.96, C6 1.96"}, "bader_charges_e": {"Ga1": 1.31, "C2": -0.41, "C6": -0.41, "C10": -0.41}, "homo_lumo_gap_eV": {"r²SCAN+rVV10": 5.42, "HSE06-D3(BJ)": 6.16}, "positions_Å": "Ga1 8.74 8.61 8.42; C2 7.16 9.17 7.39; H3 6.91 10.22 7.52; H4 7.32 8.97 6.33; H5 6.30 8.57 7.69; C6 9.43 6.78 8.24; H7 9.49 6.30 9.21; H8 8.82 6.16 7.58; H9 10.44 6.81 7.84; C10 9.66 9.84 9.65; H11 10.71 9.93 9.37; H12 9.22 10.83 9.66; H13 9.63 9.44 10.66"}]}, "run_times": ["r²SCAN+rVV10 relaxation in our DFT code, with the learned potential PET-MAD choosing the steps, 2 runs (120 atoms): 58 to 80 s each on 16 vCPUs (AMD EPYC).", "r²SCAN+rVV10 single point in our DFT code, with a search for lower electronic states, 4 runs (120 atoms): 66 to 292 s each on 16 vCPUs (AMD EPYC).", "search for low forms with the learned potential PET-MAD and D3(BJ), 4 runs (120 to 122 atoms): 1,278 to 3,178 s each on 16 vCPUs (AMD EPYC, Intel Xeon).", "search for low forms with the learned potential PET-MAD and D3(BJ) (120 atoms): 2,287 s on 32 vCPUs (AMD EPYC).", "rev-vdW-DF2 single point in our DFT code, with a search for lower electronic states, 2 runs (120 atoms): 42 to 80 s each on 16 vCPUs (AMD EPYC).", "RPBE single point in our DFT code, with a search for lower electronic states, 2 runs (120 atoms): 30 to 62 s each on 16 vCPUs (AMD EPYC).", "HSE06-D3(BJ) single point in our DFT code, with a search for lower electronic states (120 atoms): 12 s on one H200.", "ωB97M-V single point in our DFT code, with a search for lower electronic states, 2 runs (120 atoms): 27 to 31 s each on one H200.", "search for a molecule's low forms with the learned potential OrbMol-v2, 2 runs (13 atoms): 21 to 24 s each on 8 vCPUs (AMD EPYC).", "r²SCAN+rVV10 relaxation of a molecule in our DFT code, with the learned potential OrbMol-v2 choosing the steps, 2 runs (13 atoms): 18 to 19 s each on 16 vCPUs (AMD EPYC).", "r²SCAN+rVV10 single point of a molecule in our DFT code, with a search for lower electronic states, 4 runs (13 atoms): 42 to 63 s each on 8 vCPUs (AMD EPYC).", "rev-vdW-DF2 single point of a molecule in our DFT code, with a search for lower electronic states, 2 runs (13 atoms): 24 to 28 s each on 8 vCPUs (AMD EPYC).", "RPBE single point of a molecule in our DFT code, with a search for lower electronic states, 2 runs (13 atoms): 14 s each on 8 vCPUs (AMD EPYC).", "HSE06-D3(BJ) single point of a molecule in our DFT code, with a search for lower electronic states (13 atoms): 39 s on 8 vCPUs (AMD EPYC).", "a run of our DFT code that needed more memory (13 atoms): 47 s on 8 vCPUs (AMD EPYC).", "ωB97M-V single point of a molecule in our DFT code, with a search for lower electronic states, 2 runs (13 atoms): 16 to 19 s each on one H200.", "HSE06-D3(BJ) single point in our DFT code, with a search for lower electronic states (120 atoms): 15 s on one H100.", "HSE06-D3(BJ) single point of a molecule in our DFT code, with a search for lower electronic states (13 atoms): 14 s on one H200."]}